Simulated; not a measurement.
{"formula": "Zr2Co3Ir", "space_group": "R-3m", "property": "surface energy and work function", "of": {"face": "(1 0 -1 1)", "terminations": ["Co2Ir, with Zr at 1.54 Å beneath it as cut", "Zr, with Co at 0.46 Å beneath it as cut"]}, "method": {"name": "r²SCAN on a slab", "program": "dft", "known_error": "In our r²SCAN tests on four faces of Fe and Ni, work functions were 0.25 to 1.0 eV too low, and Fe's mean surface energy matched measurement; other magnets' are untested."}, "notes": ["The slab was started in the crystal's magnetic order, and no other was tried at the face.", "The surface stress is rough: in our test on one face of a metal, it went from 0.8 to 1.9 N/m with the mesh and the thickness.", "The moments are sizes, for each element's outermost atoms, however deep those lie. Each is within a sphere whose radius is about 0.4 of its atom's shortest bond, so a change in that bond at the face changes the value by that alone.", "The slab's two sides differ, so its energy and stress are their means, and any pair of numbers is in the order of the terminations.", "The slab is bare and stoichiometric. A learned potential (PET-OMat) chose its cut and starting positions, from which r²SCAN relaxed it, with its middle held. A reconstruction may have been missed, and no other thickness was tried.", "The values leave out spin–orbit coupling.", "The remaining notes are on the crystal's structure and ground state.", "r²SCAN puts the magnetic metals Cr, Fe and Co too low in energy beside many of their compounds, so one that has been made can seem unstable, most of all where that element is among its competing phases.", "r²SCAN can give a metal moments that are too large, or that the real one lacks, and can choose the wrong order."], "values": {"mean_surface_energy_J_per_m2": 2.39, "work_function_eV": [4.76, 3.91], "mean_tensile_surface_stress_averaged_over_directions_N_per_m": 1.4, "outer_atoms_move_out_from_slab_middle_A": [{"Ir": -0.19, "Co": -0.11}, {"Zr": -0.1}], "moment_within_spheres_of_topmost_atoms_μB": [{"Co": 1.83}, {"Co": 1.78}], "their_moment_within_spheres_in_the_crystal_μB": [{"Co": 1.66}, {"Co": 1.66}]}, "structure": {"cell": {"a": 4.829, "c": 13.252}, "sites": [["Zr", "6c", 0, 0, 0.3851], ["Co", "9d", 0.5, 0, 0.5], ["Ir", "3a", 0, 0, 0]], "relaxed_in": "r²SCAN", "starting_structure": "a calculated one from the Alexandria database", "slab": {"atoms": 18, "thickness_A": 12.0, "surface_cell": {"a": 4.83, "b": 5.22, "gamma": 117.5}}}, "ground_state": {"method": "r²SCAN", "program": "dft", "energy_above_hull_meV_per_atom": 36, "magnetic_order": "ferromagnetic"}, "notes_on_the_results": {"notes": ["The cut breaks 26.8 Zr–Co (2.85 to 3.21 Å), 13.4 Zr–Ir (2.87 Å), 8.9 Co–Co (2.41 Å), 4.5 Co–Ir (2.61 Å) and 4.5 Zr–Zr (3.11 Å) bonds per nm², for the two new faces together.", "Another cut of this face gives 2.45 J/m², as the mean of its two sides.", "Another cut of this face gives 2.49 J/m²."]}, "run_times": {"this_property": ["The learned potential PET-OMat, first guess at the structure, which DFT may not use (6 atoms): 6 s on 4 vCPUs (AMD EPYC).", "The learned potential PET-OMat, screening and relaxations of candidate slabs, 4 runs (at most 96 atoms): from 48 s (1 face) to 2.8 min (12 faces) on 16 vCPUs, summing to 5.2 min.", "r²SCAN relaxation in a fixed cell, 7 runs (spin-polarised, cell with vacuum): from 24 s (18 atoms, 64 k-points, 5 steps) to 6.0 min (36 atoms, 32 k-points, 6 steps) on 16 vCPUs, summing to 19 min.", "r²SCAN single point, 13 runs (spin-polarised): from 26 s (18 atoms, 144 k-points, cell with vacuum) to 10 min (36 atoms, 84 k-points, cell with vacuum) on 16 vCPUs, summing to 41 min.", "Together these used 17 vCPU-hours.", "These runs were for 7 cuts of its faces together."]}}